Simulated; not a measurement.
{"formula": "Ca3MnFe2O8", "space_group": "P2_1", "property": "surface energy and band edges", "of": {"face": "(0 1 0)", "terminations": ["2 O, with O at 0.77 Å beneath it as cut", "2 O, with Fe at 0.97 Å beneath it as cut"]}, "method": {"name": "r²SCAN+U (U = 1.7 eV on Mn and 2.5 eV on Fe) on a slab", "program": "dft"}, "notes": ["The cut parts a slightly buckled plane of atoms, and a face that ends in the whole plane can have very different values.", "The cut breaks 18.1 Ca–O (2.39 to 2.95 Å), 4.9 Fe–O (1.91 to 2.02 Å) and 3.3 Mn–O (1.88 to 1.92 Å) bonds per nm², besides 1.6 Ca–O (2.99 Å) contacts, for the two new faces together.", "The slab's two sides differ, so its energy and stress are their means, and any pair of numbers is in the order of the terminations.", "With a U, the d or f electrons at a face may have several states, and no other was sought.", "The slab is bare and stoichiometric. A learned potential (PET-OMat) chose its cut.", "The remaining notes are on the crystal's structure and ground state.", "In our tests on oxides, the gap in r²SCAN with a U missed measured ones by 0.5 eV on average, and was about as often too wide as too narrow.", "r²SCAN+U can choose the wrong magnetic order, or give one to a crystal that really has none."], "caution": "Some of these results are doubtful; see the notes after them.", "structure": {"cell": {"a": 5.489, "b": 5.374, "c": 11.067, "beta": 90.14}, "sites": [["Ca", "2a", 0.2247, -0.0018, 0.1914], ["Ca", "2a", 0.2244, 0, 0.8079], ["Ca", "2a", 0.2355, 0.0407, 0.5001], ["Mn", "2a", 0.2595, 0.5189, 0.6691], ["Fe", "2a", 0.2594, 0.5187, 0.3328], ["Fe", "2a", 0.3166, 0.4618, 0.9985], ["O", "2a", 0.0031, 0.7857, 0.3516], ["O", "2a", 0.0208, 0.7766, 0.6473], ["O", "2a", 0.1792, 0.5439, 0.1452], ["O", "2a", 0.1818, 0.5413, 0.8486], ["O", "2a", 0.329, 0.5089, 0.5053], ["O", "2a", 0.3688, 0.1107, 0.0002], ["O", "2a", 0.4797, 0.2594, 0.6999], ["O", "2a", 0.4882, 0.2487, 0.301]], "relaxed_in": "r²SCAN+U (U = 1.7 eV on Mn and 2.5 eV on Fe)", "starting_structure": "a guess, made by putting other elements into another crystal's structure, and relaxing or resizing it with learned potentials", "slab": {"atoms": 168, "thickness_A": 16.1, "surface_cell": {"a": 10.98, "b": 11.07, "gamma": 90.1}}}, "values": {"mean_surface_energy_J_per_m2": null, "ionisation_energy_eV": null, "electron_affinity_eV": null}, "ground_state": {"method": "r²SCAN+U", "program": "dft", "energy_above_hull_meV_per_atom": 0, "magnetic_order": "antiferromagnetic"}, "notes_on_the_results": {"notes": ["As cut, the slab has an electric field inside, from a polar cut or from charge that passes between its sides, and it wasn't relaxed. Another termination of this face needn't have one. Such a field tilts a slab's levels, and makes its energy depend on its thickness. So its figures are unreliable, and none is given as a value."], "on_the_method": {"known_error": "None applies, since it gives no value."}}, "run_times": {"this_property": ["The learned potential PET-OMat, first guess at the structure, which DFT may not use (56 atoms): 13 s on 4 vCPUs (Intel Xeon).", "The learned potential PET-OMat, screening and relaxations of candidate slabs, 5 runs: from 10 s (at most 96 atoms) to 9.1 min (at most 200 atoms, 10 faces) on 16 vCPUs, summing to 15 min.", "r²SCAN+U single point, 20 runs (spin-polarised): from 32 s (56 atoms, 6 k-points, cell with vacuum) to 12 min (112 atoms, 9 k-points, cell with vacuum) on 16 vCPUs, summing to 72 min.", "r²SCAN+U single point, 4 runs (spin-polarised, cell with vacuum): from 7.2 min (112 atoms, 55 k-points) to 36 min (168 atoms, 25 k-points) on 32 vCPUs, summing to 73 min.", "r²SCAN+U relaxation in a fixed cell, 9 runs (spin-polarised, cell with vacuum): from 36 s (56 atoms, 6 k-points, 6 steps) to 13 min (168 atoms, 6 k-points, 8 steps) on 16 vCPUs, summing to 40 min.", "r²SCAN+U single point with band energies (112 atoms, 55 k-points, bands at 22 k-points, spin-polarised, cell with vacuum): 12 min on 32 vCPUs (AMD EPYC).", "r²SCAN+U single point with band energies, 4 runs (spin-polarised): from 26 s (56 atoms, 12 k-points, bands at 1 k-point) to 17 min (112 atoms, 8 k-points, bands at 18 k-points, cell with vacuum) on 16 vCPUs, summing to 42 min.", "HSE06 single point with band energies (56 atoms, 12 k-points, bands at 2 k-points, spin-polarised): 3.3 min on 32 vCPUs (AMD EPYC).", "HSE06 single point, 3 runs (56 atoms, spin-polarised, cell with vacuum): from 4.5 min (6 k-points) to 6.0 min (8 k-points) on 16 vCPUs, summing to 15 min.", "HSE06 single point (112 atoms, 4 k-points, spin-polarised, cell with vacuum): 14 min on 32 vCPUs (Intel Xeon).", "Together these used 103 vCPU-hours.", "These runs were for 5 cuts of its faces together."]}}